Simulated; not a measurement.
{"formula": "Ag2HgGeTeS3", "space_group": "Cm", "property": "band gap's change with temperature", "method": {"name": "the non-adiabatic theory of Allen, Heine and Cardona, with r²SCAN's electrons and harmonic phonons from displaced atoms in a supercell", "program": "VASP 6.6.1, with our DFT code for the Born charges and the electronic permittivity; UPET 0.3.1 for the learned potentials; phonopy 4.13.0 to test the phonons; and our own scripts for the force constants, the longest polar waves and Fröhlich's estimate", "known_error": "In our tests on tetrahedral group IV, III–V and II–VI semiconductors, 12 slopes near 300 K were typically 12% off measurement, mostly too gentle, and 15 zero-point shifts 40% off (most against the values in Miglio et al., arXiv:2011.12765), mostly too large in size, but other crystals may err far more: in LiH the method missed nearly all of the gap's measured fall from 0 to 300 K."}, "notes": ["Each shift, and each change of the cell, is from the static crystal, whose atoms are at rest. A band edge's shift is positive upward in energy. The edges' wave vectors are the ground state's, and a real or warm crystal may order its valleys otherwise. Excitons, spin–orbit coupling and the phonons' anharmonicity are left out.", "The phonons were calculated in one supercell, of 64 atoms and with one wave vector for its electrons, and interpolated to a mesh of 16×16×10, with a correction for longer polar waves.", "A broadening of the levels by 20 meV leaves the polar phonons' part of the slope unsure by about 20%, and usually too steep.", "The interpolation has the atoms' dipoles but not their quadrupoles, which overstates the piezoelectric coupling to sound, and can steepen the gap's fall by a few hundredths of a meV/K.", "With Te and Hg, spin–orbit coupling can change an edge and its shift.", "The vibrations are calculated without rVV10, in the cell that was relaxed with it.", "Fröhlich's binding, αħω, is what the field of the polar phonons alone would give a carrier at its band edge, and is only for comparison. Its mass is the square of the mean of √m over directions and over the edge's bands, a polar phonon's energy from the edge.", "A band edge's k is in the reciprocal vectors of the cell that is given.", "The remaining notes are on the crystal's structure and ground state.", "r²SCAN+rVV10 puts Cu's and Ag's filled d levels too high, so such a compound's gap is typically 0.6 to 1.1 eV too narrow, and can close."], "caution": "Some of these results are doubtful; see the notes after them.", "values": {"slope_at_300_K_meV_per_K": null, "zero_point_shift_meV": null, "shift_at_300_K_meV": null, "change_from_0_to_300_K_meV": null, "band_gap_at_300_K_in_r²SCAN+rVV10_eV": null, "by_vibrations_at_a_fixed_lattice": {"slope_at_300_K_meV_per_K": -0.07, "zero_point_shift_meV": -52, "shift_at_300_K_meV": -53}, "valence_edge_at_a_fixed_lattice": {"at": "a point near k = (0.67, 0, −0.17)", "slope_at_300_K_meV_per_K": 0.08, "zero_point_shift_meV": 30, "shift_at_300_K_meV": 42}, "conduction_edge_at_a_fixed_lattice": {"at": "Γ", "slope_at_300_K_meV_per_K": 0.01, "zero_point_shift_meV": -22, "shift_at_300_K_meV": -11}, "frohlich_coupling": {"hole": 1.2, "electron": 0.45}, "frohlich_binding_meV": {"hole": 20, "electron": 7}, "frohlich_mass_m_e": {"hole": 0.88, "electron": 0.11}, "mean_electronic_permittivity": 9.0, "mean_static_permittivity": 15.0, "mean_polar_phonon_meV": 16, "mean_phonon_meV": 19, "rms_displacement_along_one_axis_pm": {"S": {"0 K": 5.5, "300 K": 13.9}, "Ge": {"0 K": 4.3, "300 K": 11.2}, "Ag": {"0 K": 5.7, "300 K": 20.1}, "Te": {"0 K": 4.3, "300 K": 14.4}, "Hg": {"0 K": 4.9, "300 K": 19.0}}}, "structure": {"cell": {"a": 8.299, "b": 7.956, "c": 7.139, "beta": 124.1}, "sites": [["Ag", "4b", 0, 0.1998, 0], ["Hg", "2a", 0.4423, 0, 0.477], ["Ge", "2a", 0.9406, 0, 0.4612], ["Te", "2a", 0.3139, 0, 0.7557], ["S", "2a", 0.8216, 0, 0.6726], ["S", "4b", 0.3535, 0.2756, 0.2332]], "relaxed_in": "r²SCAN+rVV10", "starting_structure": "a calculated one from the Open Quantum Materials Database"}, "ground_state": {"method": "r²SCAN+rVV10", "program": "our DFT code", "energy_above_hull_meV_per_atom": 41, "band_gap_eV": 0.23, "band_gap_with_spin_orbit_eV": 0.23, "magnetic_order": "none"}, "notes_on_the_results": {"notes": ["The thermal expansion is left out, since in the learned potential PET-OMAD, which relaxes the structure in place of DFT, some modes change so steeply with strain that the approximation fails by 300 K, as it does near a soft mode or in a very anharmonic crystal.", "Taken at face value it gives a mean linear coefficient of 22.8 × 10⁻⁶/K.", "Without the expansion there are no totals, and the values at a fixed lattice aren't those of a real crystal.", "Halving that mesh moves the shifts at 0 and 300 K by 14 and 0 meV, and the slope by 0.05 meV/K, so they are rough.", "The valence edge's shift was taken 0.06 Å⁻¹ from it, at the nearest point that the sums' meshes hold, which makes it less sure.", "The gap is narrower than any on which the supercell's one wave vector has been tested, so that may screen the vibrations wrongly.", "Ag and Hg move so far that anharmonicity, which is left out, probably matters at 300 K.", "In VASP's runs for the vibrations, the gap between the wave vectors of the ground state's edges is 0.25 eV before any shift.", "The real gap of some compounds of Ag or Hg widens with warming. If this is such a crystal, even the slope's sign may be wrong. After our tests, and with our DFT code, this method gave PbTe +0.03 meV/K in all and −0.08 at a fixed lattice, against a measured +0.3 to +0.5 (quoted in arXiv:1809.02643)."]}, "run_times": {"this_property": ["Our DFT code, r²SCAN single point (8 atoms, 200 k-points): 26 s on 4 vCPUs (AMD EPYC).", "Our DFT code, r²SCAN DFPT permittivity and Born charges with their ground state (8 atoms, 200 k-points, further k-points of its own for the field's response): 1.9 min on 16 vCPUs (AMD EPYC).", "The learned potential PET-OMAD, relaxation, and quasi-harmonic phonons in supercells (8-atom unit cell): 2.3 min on 4 vCPUs (AMD EPYC).", "Our DFT code, r²SCAN+rVV10 single point with band energies, 4 runs (8 atoms, 128 k-points): from 13 s (bands at 1 k-point) to 20 s (bands at 15 k-points) on 4 vCPUs (AMD EPYC), summing to 65 s."]}}